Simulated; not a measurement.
{"formula": "Hf3MnCo8", "space_group": "R3m", "property": "Bader charges", "method": {"name": "r²SCAN, with Bader's analysis of the density", "program": "our DFT code", "known_error": "In our tests on over 100 crystals, our DFT code's and VASP's mean charges of an element differed by 0.01 e in the median, and by about 0.3 e at most, in perchlorates, where our DFT code's match a calculation with all the electrons."}, "notes": ["Sites are numbered by element in the order of the structure's list, and are given only where an element's atoms differ by 0.05 e or more.", "A Bader charge is not an oxidation state: in a salt it's usually smaller, and in an alloy it also counts how the atoms share the space.", "Our own script averages the atoms' charges, and gives any maximum of the density on a bond between two like atoms of a non-metal or metalloid to those atoms.", "Electrons between the atoms, as in an electride, count as an atom's unless the density has a maximum there.", "The values leave out spin–orbit coupling.", "The remaining notes are on the crystal's structure and ground state.", "r²SCAN puts the magnetic metals Cr, Fe and Co too low in energy beside many of their compounds, so one that has been made can seem unstable, most of all where that element is among its competing phases.", "r²SCAN can give a metal moments that are too large, or that the real one lacks, and can choose the wrong order."], "structure": {"cell": {"a": 4.821, "c": 23.677}, "sites": [["Hf", "3a", 0, 0, 0], ["Hf", "3a", 0, 0, 0.1276], ["Hf", "3a", 0, 0, 0.5095], ["Mn", "3a", 0, 0, 0.6308], ["Co", "3a", 0, 0, 0.3162], ["Co", "3a", 0, 0, 0.8162], ["Co", "9b", 0.1669, 0.8331, 0.3995], ["Co", "9b", 0.1667, 0.8333, 0.9001]], "relaxed_in": "r²SCAN", "starting_structure": "a calculated one from the Alexandria database"}, "values": {"mean_charges_e": {"Hf": 1.47, "Mn": 0.41, "Co": -0.6}, "charges_of_unlike_sites_e": {"Hf1": 1.52, "Hf2": 1.43, "Hf3": 1.46, "Co1": -0.51, "Co2": -0.68, "Co3": -0.62, "Co4": -0.59}, "mean_basin_volumes_Å3": {"Hf": 13.4, "Mn": 12.7, "Co": 13.3}}, "ground_state": {"method": "r²SCAN", "program": "our DFT code", "energy_above_hull_meV_per_atom": 12, "magnetic_order": "ferromagnetic"}, "run_times": {"this_property": ["Our DFT code, r²SCAN single point with Bader charges (12 atoms, 784 k-points, spin-polarised): 78 s on 16 vCPUs (AMD EPYC)."]}}